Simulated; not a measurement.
{"formula": "Sr3Mn2WO9", "space_group": "P-3m1", "property": "relaxed structure and formation energy", "method": {"name": "r²SCAN+U (U = 1.7 eV on Mn and 3 eV on W)", "program": "dft", "known_error": "On oxides and halides with a U in our tests, it missed measured formation enthalpies by 0.03 eV per atom and volumes by 1% on average. Its competing phases and elements may have used one too. Put on one zero, their energies agreed within 0.13 meV per atom in nine of ten, but about one magnetic run in fifty ended in another state."}, "notes": ["A learned potential took the relaxation's first steps, and DFT finished it. No distortion of lower symmetry was looked for, except any that an order of spins or orbitals brings, so the crystal may be unstable against one.", "The values with spin–orbit coupling rest on a further run, with no atom moved and the spins started along c. All the others leave it out.", "The hull is built from a list of measured and predicted phases of these elements, in the same method. Most of those were relaxed by a learned potential and then loosely by DFT, which in a few left the potential's cell as it was.", "The energies of the metals with a U, and of O₂, F₂ and Cl₂, each have a shift that is fitted to measured formation enthalpies.", "The states at the Fermi level are averaged over about 0.1 eV.", "A label such as Sr1 counts that element's sites, in the structure's order.", "The formation energy is relative to fcc Sr (ferromagnetic in r²SCAN, unlike the real metal; the moments lower that metal by about 8 meV per Sr atom), Mn's fitted energy, W's fitted energy and O₂'s fitted energy.", "Our list of phases has no other structure of this formula, so none was compared.", "The formation energy isn't corrected for spin–orbit coupling.", "r²SCAN+U can choose the wrong magnetic order, or give one to a crystal that really has none."], "caution": "Some of these results are doubtful; see the notes after them.", "structure": {"cell": {"a": 5.564, "c": 6.859}, "sites": [["Sr", "1a", 0, 0, 0], ["Sr", "2d", "1/3", "2/3", 0.3132], ["Mn", "2d", "1/3", "2/3", 0.8415], ["W", "1b", 0, 0, 0.5], ["O", "3e", 0.5, 0, 0], ["O", "6i", 0.162, 0.838, 0.6608]], "relaxed_in": "r²SCAN+U (U = 1.7 eV on Mn and 3 eV on W)", "before_relaxation": {"source": "a calculated one from the Alexandria database", "space_group": "P-3m1", "cell": {"a": 5.645, "c": 6.961}, "sites": [["Sr", "1a", 0, 0, 0], ["Sr", "2d", "1/3", "2/3", 0.3105], ["Mn", "2d", "1/3", "2/3", 0.841], ["W", "1b", 0, 0, 0.5], ["O", "3e", 0.5, 0, 0], ["O", "6i", 0.1623, 0.8377, 0.6615]]}}, "values": {"formation_energy_eV_per_atom": -2.717, "energy_above_hull_meV_per_atom": 0, "band_gap_eV": 0.0, "states_at_fermi_level_per_eV_per_atom": 0.02, "unenhanced_sommerfeld_coefficient_mJ_per_K2_per_mol_of_atoms": 0.06, "density_g_per_cm3": 6.33, "volume_Å3_per_atom": 12.26, "magnetic_order": "ferromagnetic", "kind_of_order_is_decided_in_this_method": false, "net_moment_μB_per_formula_unit": 8.0, "band_gap_with_spin_orbit_eV": 0.0, "states_at_fermi_level_with_spin_orbit_per_eV_per_atom": 0.03, "dimensions_of_bonding": 3, "is_polar": false, "nearest_neighbours_Å": {"W–O": 1.91, "Mn–O": 1.94, "Sr–O": 2.68}, "neighbours": {"Sr1": "12 O (6 at 2.78 and 6 at 2.80 Å) [SrO₁₂ cuboctahedron]", "Sr2": "12 O (3 at 2.68, 6 at 2.79 and 3 at 2.90 Å) [SrO₁₂ cuboctahedron]", "Mn": "6 O (3 at 1.94 and 3 at 2.06 Å) [MnO₆ octahedron]", "W": "6 O at 1.91 Å [WO₆ octahedron]", "O1": "2 Mn at 1.94 Å (180° apart) and 4 Sr (2 at 2.68 and 2 at 2.78 Å)", "O2": "1 W at 1.91 Å, 1 Mn at 2.06 Å (W–O–Mn 178°) and 4 Sr (2 at 2.79, 1 at 2.80 and 1 at 2.90 Å)"}, "shortest_distances_of_other_pairs_Å": {"Sr–Mn": 3.24, "Sr–W": 3.43, "Sr–Sr": 3.86, "Mn–Mn": 3.88, "Mn–W": 3.98}, "lowest_mixture_of_other_formulas": [{"formula": "Sr2MnWO6", "space_group": "P2_1/c", "share_of_atoms": 0.667, "formation_energy_eV_per_atom": -2.785, "structure_is_from": "the Materials Project"}, {"formula": "SrMnO3", "space_group": "C222_1", "share_of_atoms": 0.333, "formation_energy_eV_per_atom": -2.551, "structure_is_from": "the Materials Project"}], "energy_above_that_mixture_meV_per_atom": -10}, "notes_on_the_results": {"notes": ["Through its 12 O, Sr1 shares faces with 6 Sr, 6 Mn and 2 W, and corners with 12 Sr. Through its 12 O, Sr2 shares faces with 6 Sr, 5 Mn and 3 W, and corners with 12 Sr. Through its 6 O, Mn shares faces with 8 Sr, and corners with 3 Mn (Mn–O–Mn 180°) and 3 W. Through its 6 O, W shares faces with 8 Sr, and corners with 6 Mn.", "The relaxed crystal is itself among the listed phases, one from Alexandria.", "The Mn ions lie on a symmetry axis and, by a rough count from the net moment, may have their d level partly filled, and no run started from a Jahn–Teller distortion that alternates from ion to ion. So r²SCAN+U could have missed a gap that needs such a distortion, or an order of the orbitals or charges.", "Occupations of the d shells' natural orbitals, out of 1 for each spin, with U = 1.7 eV on Mn and 3 eV on W: Mn, majority 0.99 × 3, 0.76 × 2 and minority 0.17 × 2, 0.08 × 3; W, majority 0.40 × 2, 0.36 × 3 and minority 0.39 × 2, 0.35 × 3.", "The electrons with a U may settle in several states, and this is the lowest that a search found in this cell.", "It has no gap, as the valence and conduction bands overlap, by at least 0.36 eV.", "With spin–orbit coupling it has no gap, as the valence and conduction bands, of both spins together, overlap by at least 0.33 eV. Without it there is none, as they overlap by at least 0.36 eV. The two overlaps come from different k-points, so a change in them needn't all be the coupling's.", "The crystal comes out as a metal with its U, which suits insulators: a U favours moments, and an order of charges or orbitals that would open a gap can be missed."]}, "run_times": {"relaxation_and_ground_state": ["The learned potential PET-OMat, first guess at the structure, which DFT may not use (15 atoms): 8 s on 4 vCPUs (AMD EPYC).", "r²SCAN+U single point, 13 runs (15 atoms, spin-polarised): from 9 s (36 k-points, light settings) to 35 s (4×4×4 k-mesh) on 4 vCPUs (AMD EPYC), summing to 4.4 min.", "r²SCAN+U single point, 11 runs (spin-polarised): from 10 s (30 atoms, 72 k-points, light settings) to 78 s (60 atoms, 96 k-points, light settings) on 16 vCPUs (AMD EPYC), summing to 4.4 min.", "r²SCAN+U search for the lowest filling of the orbitals, 2 runs (15 atoms, 18 k-points, spin-polarised, light settings): 8 to 29 s each on 4 vCPUs (AMD EPYC).", "r²SCAN+U relaxation, 3 runs (15 atoms, spin-polarised): from 10 s (135 k-points, 6 steps) to 76 s (288 k-points, 14 steps) on 16 vCPUs (AMD EPYC), summing to 96 s.", "r²SCAN+U single point (15 atoms, 144 k-points, spin-polarised, light settings): 55 s on 4 vCPUs (AMD EPYC).", "r²SCAN+U single point with band energies, 4 runs (15 atoms, 525 k-points, spin-polarised): from 13 s (bands at 6 k-points) to 42 s (bands at 396 k-points) on 16 vCPUs (AMD EPYC), summing to 98 s.", "r²SCAN+U single point with density of states (15 atoms, 135 k-points, 1,080-point k-mesh for the density of states, spin-polarised): 15 s on 16 vCPUs (AMD EPYC).", "r²SCAN+U+SOC single point with density of states (15 atoms, 135 k-points, 1,080-point k-mesh for the density of states): 1.9 min on 16 vCPUs (AMD EPYC).", "r²SCAN+U+SOC single point with band energies (15 atoms, 135 k-points, bands at 15 k-points): 69 s on 16 vCPUs (AMD EPYC).", "Together these used 3.3 vCPU-hours."]}}